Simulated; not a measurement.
{"material": "amorphous TiO₂", "defect": "interstitial Fe", "method": "These results are calculated by density functional theory, in the hybrid HSE06 unless a key names another functional. The film is modelled by 6 periodic cells, with no surface, which were chosen from 8 for a low energy and a wide gap. First the learned potential PET-MAD-S 1.6 quenched them from the melt at about 50 K/ps, with springs to keep hot anions from pairing. r²SCAN then aged each by keeping whichever of over 100 local disturbances lowered it, and r²SCAN+rVV10 relaxed it to zero stress. Plain r²SCAN then relaxed its atoms once more. Each site is a random hollow of a cell. The film only relaxes about the defect, and isn't melted or annealed with it, so an impurity that was there during growth may be bonded otherwise. The search can move the defect by a bond or more, and to another place at each charge. Our plane-wave PAW DFT code relaxed each charge at fixed volume and spin, first in r²SCAN (500 eV) from distorted starts and from the neighbouring charges' structures, and then in HSE06 (450 eV) from the best of those, at Γ. Spin–orbit coupling and zero-point motion are left out. Charged cells have Kumagai and Oba's correction, and vertical levels that of Gake et al., both in our own code, with the film's dielectric constants from perturbation theory in r²SCAN, at Γ in one to three of its cells. A carrier that is trapped away from the defect gets a point charge of its own, even in a neutral cell. Where such a neutral has one pair and no spin, the defect's point charge is shifted by the dipole of the ions' moves. With a distant carrier the correction is rough, and can be off by more than the error stated below.", "known_error": "In our tests, mostly on vacancies, H and main-group guests in oxides and nitrides, a site's thermodynamic level in HSE06 moved by 0.05 eV in VASP at the same structures (root mean square), by 0.2 in a cell four times as large, and by 0.2 with 60% more starts, which moved a mean of six sites by 0.1. Most hardly moved, and a few by 1 eV or more. Those starts moved HSE06's vertical levels by 0.4 eV, and formation energies in both HSE06 and r²SCAN by 0.2, apart from two sites in Si₃N₄. Where we compared them, HSE06's gaps of such cells lay from about 1.5 eV under measured ones (SiO₂ and AlN) to about 1 over (Nb₂O₅), so whether a level near an edge is in a real film's gap isn't settled.", "check_against_measurements": "In HSE06, eleven vertical levels in amorphous oxides were 0.9 eV from measured absorption, photoemission and detrapping energies (root mean square), which misses our bar of 0.6, though an absorption also has the attraction that these leave out. The error in a change was 1.2 eV, against 2.1 for predicting none. HSE06's thermodynamic levels in two silicate glasses failed against redox potentials in melts: under 80% of pairs were in order, and changes were worse than predicting none. A melt compensates each charge and these cells don't, and the errors follow the defect's charge, by about 1 eV for each unit.", "definitions": "A level is the Fermi level at which two relaxed charges are equal in energy, whatever barrier lies between them. A vertical level keeps the atoms of its first charge, and has no attraction between electron and hole. Each method's edges are its own highest filled and lowest empty levels of the same cell with nothing added. They can be tail states, and they and the film's own traps can lie on the miscoordinated atoms that a fast quench leaves. U is the level at which a charge gains an electron less that at which it loses one. It is given only at sites where every carrier is on or beside the defect, and the spin on the Fe changes in both steps with no bond between anions made or broken, so its mean needn't be the difference of the mean levels. A carrier counts as spread if under about half of it lies in a sphere of 15 atoms' volume. So small a cell can't hold a shallow, hydrogen-like state. A state with no unpaired electron is spin-restricted. Each method has its own state of each charge, which is the lowest that it found before any correction, except that one with a spread carrier has to be 0.7 eV lower to count, and one with a carrier trapped elsewhere 0.5 eV. Charges that weren't tried can be lower, as the film itself can trap further carriers. A bond is any contact within 0.45 Å of the covalent radii's sum that no third atom bridges at over 80°. But two cations, or two anions, that have two N or O neighbours in common count as bonded only if they share a filled orbital near the gap. Formation energies have the Fermi level at the method's own valence edge, and exchange atoms with bcc Fe. They leave out what the glass itself gained, where undoing the defect shows a gain. If the Fe held all the change, its formal valence would be the charge. An atom's spin or share is that in its Voronoi cell. Where a state lists contacts between the film's cations, two that have an N or O neighbour in common appear only if they share a filled orbital near the gap. A real bond can be missing from that list.", "charges_tried": ["+4", "+3", "+2", "+1", "0"], "site": "6 of 6", "place_angstrom": [6.63, 0.22, 8.71], "the_host_cells_atoms_by_number_of_bonds_in_r2scan": {"O": {"2": 15, "3": 45, "4": 12}, "Ti": {"5": 8, "6": 23, "7": 5}}, "structure_before_relaxing_made_from_the_r2scan_host": {"lattice_angstrom": [[10.582, -0.169, -0.152], [-0.168, 10.951, 0.12], [-0.153, 0.122, 10.548]], "positions_angstrom": {"O1": [-0.01, 3.15, 8.22], "O2": [9.37, 5.27, 8.88], "O3": [4.66, -0.02, 1.69], "O4": [3.52, 3.83, 6.7], "O5": [1.16, 2.45, 2.52], "O6": [7.96, 3.39, 7.78], "O7": [9.93, 7.89, 6.51], "O8": [0.43, 7.26, 8.75], "O9": [1.83, 9.92, 9.15], "O10": [1.32, 9.81, 6.56], "O11": [4.61, 10.17, 10.16], "O12": [5.74, 5.97, 4.16], "O13": [5.62, 3.78, 8.56], "O14": [8.03, 3.57, 0.27], "O15": [0.67, 0.61, 4.63], "O16": [9.16, 1.46, 3.09], "O17": [7.42, 1.65, 5.21], "O18": [1.47, 5.74, 0.22], "O19": [4.72, 2.76, 0.78], "O20": [10.18, -0.33, 0.87], "O21": [1.76, 2.77, 5.14], "O22": [5.36, 8.09, 8.54], "O23": [0.26, 4.29, 3.61], "O24": [9.64, 9.71, 8.53], "O25": [5.68, 10.99, 4.35], "O26": [4.63, 3.5, 3.89], "O27": [6.1, 4.71, 1.46], "O28": [6.47, 1.17, 0.17], "O29": [2.71, 4.11, 1.88], "O30": [10.23, 8.82, 3.35], "O31": [8.55, 1.42, 9.38], "O32": [7.33, 10.29, 2.22], "O33": [3.77, 10.02, 7.43], "O34": [6.11, 7.77, 0.71], "O35": [7.59, 6.44, 2.45], "O36": [2.42, 8.8, 2.45], "O37": [0.41, 1.0, 9.59], "O38": [1.6, 11.02, 2.26], "O39": [7.51, 7.66, 5.13], "O40": [1.88, 4.78, 8.23], "O41": [8.64, 7.13, 0.03], "O42": [3.81, 5.35, 9.89], "O43": [2.73, 7.62, 7.74], "O44": [9.64, 6.5, 4.27], "O45": [8.19, 5.31, 6.35], "O46": [0.36, 5.3, 6.32], "O47": [4.0, 1.53, 8.75], "O48": [7.36, 9.68, 10.12], "O49": [9.75, 5.23, 1.09], "O50": [1.84, 1.57, 7.21], "O51": [6.51, 9.68, 6.74], "O52": [2.88, 5.04, 4.55], "O53": [3.11, 10.13, 4.9], "O54": [6.7, 5.86, 9.69], "O55": [5.56, 5.92, 6.8], "O56": [6.58, 1.99, 2.82], "O57": [8.51, 10.13, 4.84], "O58": [3.34, 1.38, 3.77], "O59": [4.65, 8.32, 5.73], "O60": [1.79, 7.45, 5.09], "O61": [7.66, 7.31, 7.89], "O62": [5.93, 3.48, 5.94], "O63": [0.57, 8.12, 0.8], "O64": [5.29, 8.68, 2.81], "O65": [2.96, 7.82, 10.3], "O66": [0.15, 3.09, 0.41], "O67": [2.66, 1.29, 0.13], "O68": [7.97, 4.11, 4.16], "O69": [9.87, 2.75, 5.64], "O70": [4.68, 1.25, 6.09], "O71": [1.31, 6.26, 2.64], "O72": [4.0, 6.35, 1.9], "Ti73": [6.78, 5.05, 8.0], "Ti74": [7.83, 5.43, 0.76], "Ti75": [2.17, 0.76, 5.47], "Ti76": [6.95, 7.91, 9.56], "Ti77": [10.16, 6.58, 10.28], "Ti78": [2.37, 7.3, 1.41], "Ti79": [5.65, 1.98, 4.56], "Ti80": [6.58, 2.72, 1.18], "Ti81": [0.74, 4.36, 1.75], "Ti82": [4.63, 4.91, 5.28], "Ti83": [11.09, 9.3, 1.92], "Ti84": [7.84, 5.87, 4.22], "Ti85": [0.95, 1.36, 0.87], "Ti86": [4.27, 4.63, 0.94], "Ti87": [-0.04, 2.32, 4.13], "Ti88": [3.79, 9.01, 8.99], "Ti89": [0.86, 6.01, 4.39], "Ti90": [5.02, 10.27, 5.98], "Ti91": [7.78, 0.33, 3.63], "Ti92": [4.69, 2.73, 7.41], "Ti93": [8.13, 3.26, 5.85], "Ti94": [9.2, 3.14, 9.23], "Ti95": [3.24, 10.59, 3.04], "Ti96": [9.7, 6.07, 7.18], "Ti97": [6.29, 7.83, 6.63], "Ti98": [2.78, 3.29, 3.62], "Ti99": [9.21, 8.47, 4.88], "Ti100": [4.68, 1.02, -0.04], "Ti101": [2.35, 6.23, 9.11], "Ti102": [1.21, 3.59, 6.98], "Ti103": [0.48, 9.05, 8.02], "Ti104": [9.09, -0.21, 9.76], "Ti105": [2.06, 0.79, 8.9], "Ti106": [2.75, 8.54, 6.1], "Ti107": [5.65, 6.99, 2.47], "Ti108": [5.99, 9.63, 1.24], "Fe109": [6.63, 0.22, 8.71]}}, "gap_in_hse06_ev": 4.19, "gap_in_r2scan_ev": 2.93, "levels": [{"charges": "+4/+3", "above_valence_edge_in_hse06_ev": 0.59, "below_conduction_edge_in_hse06_ev": 3.6, "above_valence_edge_in_r2scan_ev": 0.4}, {"charges": "+3/+2", "above_valence_edge_in_hse06_ev": 2.37, "below_conduction_edge_in_hse06_ev": 1.82, "above_valence_edge_in_r2scan_ev": 1.75}, {"charges": "+2/+1", "above_valence_edge_in_hse06_ev": 3.38, "below_conduction_edge_in_hse06_ev": 0.81, "above_valence_edge_in_r2scan_ev": 2.73, "notes_on_hse06": ["Here a carrier lies mainly on the film's atoms beyond the defect's first neighbours at charge +1, in a trap that the film has anyway or that the defect made."]}, {"charges": "+1/0", "above_valence_edge_in_hse06_ev": 3.65, "below_conduction_edge_in_hse06_ev": 0.54, "above_valence_edge_in_r2scan_ev": 2.85, "notes_on_hse06": ["Here a carrier lies mainly on the film's atoms beyond the defect's first neighbours at charge +1 and 0, in a trap that the film has anyway or that the defect made."]}], "vertical_levels": [{"from_charge": "+4", "to_charge": "+3", "above_valence_edge_in_hse06_ev": 2.0, "below_conduction_edge_in_hse06_ev": 2.18}, {"from_charge": "+3", "to_charge": "+2", "above_valence_edge_in_hse06_ev": 3.33, "below_conduction_edge_in_hse06_ev": 0.86}, {"from_charge": "+2", "to_charge": "+3", "above_valence_edge_in_hse06_ev": 1.28, "below_conduction_edge_in_hse06_ev": 2.9}], "u_by_charge_in_hse06_ev": {"+3": 1.78}, "states_in_hse06": [{"charge": "+4", "unpaired_electrons": 4, "carriers": "on or beside the defect", "lowest_of_the_charges_tried_at_fermi_levels": "below 0.59 eV", "formation_energy_in_r2scan_ev": -6.67, "correction_included_in_hse06_ev": 1.56, "bonds_of_the_added_Fe": "O at 1.75, O at 1.81, O at 1.87, O at 1.90, O at 1.93 Å", "atoms_with_most_spin": [{"atom": "Fe109", "spin": 3.46}, {"atom": "O51", "spin": 0.16, "from_the_added_atom_angstrom": 1.8, "bonds": "Ti at 1.77, Fe at 1.81 Å"}, {"atom": "O48", "spin": 0.16, "from_the_added_atom_angstrom": 1.9, "bonds": "Fe at 1.90, Ti at 1.97, Ti at 2.00, Ti at 2.59 Å"}], "other_minima": [{"uncorrected_energy_over_this_in_hse06_ev": -0.38, "unpaired_electrons": 6, "carriers": "some trapped elsewhere in the film"}], "unpaired_electrons_tried_in_either_method": [0, 2, 4, 6], "starts": {"HSE06": 2, "r²SCAN": 20}, "largest_force_ev_per_angstrom": 0.024, "relaxed_positions_of_atoms_that_moved_over_0.15_angstrom": {"O2": [9.5, 5.21, 8.93], "O3": [4.56, -0.13, 1.56], "O11": [4.93, 10.32, 9.96], "O13": [5.5, 3.59, 8.64], "O24": [9.84, 9.53, 8.54], "O25": [5.74, 11.07, 4.48], "O28": [6.39, 1.28, -0.01], "O31": [8.26, 0.98, 9.07], "O37": [0.23, 1.06, 9.61], "O43": [2.67, 7.78, 7.78], "O45": [8.27, 5.34, 6.48], "O48": [7.46, 9.67, 10.0], "O51": [6.29, 10.86, 7.52], "O54": [6.78, 5.81, 9.55], "O57": [8.4, 10.06, 4.93], "O59": [4.97, 8.59, 5.86], "O60": [2.01, 7.41, 5.1], "O61": [7.64, 7.69, 7.82], "O70": [4.48, 1.34, 5.99], "Ti73": [6.66, 4.74, 8.04], "Ti90": [5.12, 10.52, 6.23], "Ti92": [4.52, 2.69, 7.36], "Ti94": [9.4, 3.39, 9.22], "Ti97": [6.24, 7.52, 6.62], "Ti100": [4.46, 1.1, 0.03], "Ti103": [0.69, 8.92, 7.96], "Ti104": [9.36, -0.37, 9.69], "Ti106": [2.86, 8.65, 6.02], "Ti108": [5.91, 9.55, 1.41], "Fe109": [6.7, 0.21, 9.17]}}, {"charge": "+3", "unpaired_electrons": 5, "carriers": "on or beside the defect", "lowest_of_the_charges_tried_at_fermi_levels": "above 0.59 eV and below 2.37 eV", "formation_energy_in_r2scan_ev": -6.28, "correction_included_in_hse06_ev": 1.09, "bonds_of_the_added_Fe": "O at 1.84, O at 1.91, O at 1.93, O at 1.99, O at 2.19 Å", "atoms_with_most_spin": [{"atom": "Fe109", "spin": 4.23}, {"atom": "O48", "spin": 0.17, "from_the_added_atom_angstrom": 1.9, "bonds": "Fe at 1.91, Ti at 1.95, Ti at 1.97 Å"}, {"atom": "O51", "spin": 0.17, "from_the_added_atom_angstrom": 1.8, "bonds": "Ti at 1.75, Fe at 1.84 Å"}, {"atom": "O31", "spin": 0.13, "from_the_added_atom_angstrom": 2.0, "bonds": "Ti at 1.80, Fe at 1.99, Ti at 2.09 Å"}], "unpaired_electrons_tried_in_either_method": [1, 3, 5], "starts": {"HSE06": 1, "r²SCAN": 14}, "largest_force_ev_per_angstrom": 0.012, "relaxed_positions_of_atoms_that_moved_over_0.15_angstrom": {"O11": [4.84, 10.26, 10.07], "O13": [5.53, 3.64, 8.6], "O24": [9.85, 9.69, 8.41], "O28": [6.4, 1.3, 0.02], "O31": [8.49, 1.25, 9.25], "O48": [7.53, 9.73, 9.86], "O51": [6.32, 10.9, 7.41], "O59": [4.95, 8.58, 5.87], "O60": [1.99, 7.41, 5.11], "O61": [7.69, 7.59, 7.83], "O70": [4.46, 1.35, 5.99], "Ti73": [6.71, 4.8, 8.06], "Ti90": [5.1, 10.52, 6.21], "Ti92": [4.53, 2.71, 7.35], "Ti97": [6.24, 7.53, 6.66], "Ti100": [4.51, 1.08, 0.06], "Ti103": [0.63, 8.95, 7.95], "Ti104": [9.41, -0.24, 9.65], "Ti108": [5.87, 9.56, 1.43], "Fe109": [6.75, 0.3, 9.08]}}, {"charge": "+2", "unpaired_electrons": 4, "carriers": "on or beside the defect", "lowest_of_the_charges_tried_at_fermi_levels": "above 2.37 eV and below 3.38 eV", "formation_energy_in_r2scan_ev": -4.53, "correction_included_in_hse06_ev": 0.64, "bonds_of_the_added_Fe": "O at 1.90, O at 2.02, O at 2.04, O at 2.08, O at 2.39 Å", "atoms_with_most_spin": [{"atom": "Fe109", "spin": 3.68}], "other_minima": [{"uncorrected_energy_over_this_in_hse06_ev": 0.27, "unpaired_electrons": 4}], "unpaired_electrons_tried_in_either_method": [0, 2, 4], "starts": {"HSE06": 2, "r²SCAN": 13}, "largest_force_ev_per_angstrom": 0.037, "relaxed_positions_of_atoms_that_moved_over_0.15_angstrom": {"O11": [4.76, 10.21, 10.11], "O13": [5.54, 3.63, 8.6], "O24": [9.79, 9.74, 8.41], "O48": [7.52, 9.69, 9.97], "O51": [6.4, 10.68, 7.29], "O59": [4.9, 8.53, 5.86], "O60": [1.96, 7.41, 5.11], "O61": [7.7, 7.58, 7.86], "O70": [4.5, 1.33, 6.01], "Ti73": [6.72, 4.81, 8.06], "Ti90": [5.11, 10.47, 6.18], "Ti92": [4.54, 2.71, 7.36], "Ti97": [6.23, 7.55, 6.7], "Ti104": [9.32, -0.21, 9.68], "Ti108": [5.89, 9.56, 1.39], "Fe109": [6.78, 0.34, 8.95]}}, {"charge": "+1", "unpaired_electrons": 5, "carriers": "some trapped elsewhere in the film", "lowest_of_the_charges_tried_at_fermi_levels": "above 3.38 eV and below 3.65 eV", "formation_energy_in_r2scan_ev": -1.8, "correction_included_in_hse06_ev": 0.33, "bonds_of_the_added_Fe": "O at 1.90, O at 2.03, O at 2.05, O at 2.06, O at 2.35 Å", "atoms_with_most_spin": [{"atom": "Fe109", "spin": 3.68}, {"atom": "Ti102", "spin": 0.82, "from_the_added_atom_angstrom": 6.4, "bonds": "O at 1.93, O at 1.99, O at 2.06, O at 2.07, O at 2.19, O at 2.21, O at 2.33 Å"}], "other_minima": [{"uncorrected_energy_over_this_in_hse06_ev": 0.25, "unpaired_electrons": 3}, {"uncorrected_energy_over_this_in_hse06_ev": 0.23, "unpaired_electrons": 5}], "unpaired_electrons_tried_in_either_method": [1, 3, 5], "starts": {"HSE06": 5, "r²SCAN": 13}, "largest_force_ev_per_angstrom": 0.011, "relaxed_positions_of_atoms_that_moved_over_0.15_angstrom": {"O11": [4.78, 10.23, 10.08], "O24": [9.79, 9.76, 8.39], "O28": [6.43, 1.27, 0.05], "O48": [7.51, 9.69, 9.98], "O51": [6.42, 10.67, 7.28], "O59": [4.91, 8.53, 5.85], "O60": [1.99, 7.4, 5.1], "O61": [7.7, 7.56, 7.86], "O70": [4.52, 1.33, 6.0], "Ti73": [6.75, 4.82, 8.05], "Ti90": [5.13, 10.47, 6.17], "Ti94": [9.36, 3.17, 9.2], "Ti97": [6.24, 7.55, 6.7], "Ti102": [1.28, 3.6, 6.85], "Ti104": [9.32, -0.21, 9.68], "Ti108": [5.9, 9.57, 1.35], "Fe109": [6.79, 0.33, 8.94]}}, {"charge": "0", "unpaired_electrons": 2, "carriers": "some trapped elsewhere in the film", "lowest_of_the_charges_tried_at_fermi_levels": "above 3.65 eV", "formation_energy_in_r2scan_ev": 1.04, "correction_included_in_hse06_ev": 0.06, "bonds_of_the_added_Fe": "O at 1.91, O at 1.99, O at 2.04, O at 2.07, O at 2.36 Å", "atoms_with_most_spin": [{"atom": "Fe109", "spin": 3.67}, {"atom": "Ti102", "spin": -0.82, "from_the_added_atom_angstrom": 6.4, "bonds": "O at 1.93, O at 1.99, O at 2.06, O at 2.09, O at 2.18, O at 2.21, O at 2.36 Å"}, {"atom": "Ti100", "spin": -0.42, "from_the_added_atom_angstrom": 3.0, "bonds": "O at 1.91, O at 1.94, O at 1.95, O at 1.95, O at 2.02, O at 2.07 Å"}, {"atom": "Ti105", "spin": -0.36, "from_the_added_atom_angstrom": 4.6, "bonds": "O at 1.85, O at 1.88, O at 1.90, O at 1.96, O at 2.03 Å"}], "other_minima": [{"uncorrected_energy_over_this_in_hse06_ev": 0.01, "unpaired_electrons": 4}, {"uncorrected_energy_over_this_in_hse06_ev": 0.23, "unpaired_electrons": 2}, {"uncorrected_energy_over_this_in_hse06_ev": 0.23, "unpaired_electrons": 4}, {"uncorrected_energy_over_this_in_hse06_ev": 0.35, "unpaired_electrons": 4}], "unpaired_electrons_tried_in_either_method": [0, 2, 4], "starts": {"HSE06": 5, "r²SCAN": 16}, "largest_force_ev_per_angstrom": 0.033, "relaxed_positions_of_atoms_that_moved_over_0.15_angstrom": {"O11": [4.79, 10.19, 10.11], "O24": [9.78, 9.75, 8.37], "O48": [7.55, 9.68, 9.94], "O51": [6.41, 10.69, 7.28], "O59": [4.89, 8.56, 5.87], "O60": [1.99, 7.41, 5.1], "O61": [7.69, 7.46, 7.88], "O70": [4.51, 1.37, 5.99], "Ti73": [6.86, 4.93, 8.06], "Ti90": [5.1, 10.5, 6.19], "Ti94": [9.34, 3.17, 9.18], "Ti97": [6.23, 7.57, 6.71], "Ti100": [4.52, 1.01, -0.01], "Ti102": [1.3, 3.58, 6.87], "Ti104": [9.36, -0.19, 9.65], "Ti108": [5.89, 9.57, 1.39], "Fe109": [6.79, 0.33, 8.96]}}]}